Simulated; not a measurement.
{"formula": "BaMn2FeSi2O9", "space_group": "C2", "property": "magnetic ground state among collinear orders", "method": {"name": "r²SCAN+U (U = 1.7 eV on Mn and 2.5 eV on Fe)", "program": "dft", "known_error": "On oxides and halides with a U in our tests, it told rightly whether a magnet has a net moment or is an antiferromagnet in 158 of 184, missed measured ordered moments by 0.3 μB on average, and gave an order to 10 of 11 that really have none. Its competing phases and elements may have used any of our builds. Put on one zero, their energies agreed within 0.13 meV per atom in nine of ten, but about one magnetic run in fifty ended in another state."}, "notes": ["The moments are spins alone, and a site's is that within a sphere whose radius is about 0.4 of its atom's shortest bond.", "A label such as Mn3 counts that element's sites, in the structure's order.", "In our tests on oxides, the gap in r²SCAN with a U missed measured ones by 0.5 eV on average, and was about as often too wide as too narrow.", "With a U, an order of the d orbitals can distort a crystal far more than it really does."], "caution": "Some of these results are doubtful; see the notes after them.", "structure": {"cell": {"a": 20.264, "b": 6.947, "c": 5.396, "beta": 96.05}, "sites": [["Ba", "4c", 0.2188, 0, 0.2377], ["Mn", "2a", 0, 0.251, 0], ["Mn", "2a", 0, 0.7813, 0], ["Mn", "2b", 0, 0.0321, 0.5], ["Mn", "2b", 0, 0.5109, 0.5], ["Fe", "4c", 0.1407, 0.4959, 0.2068], ["Si", "4c", 0.134, 0.7786, 0.7036], ["Si", "4c", 0.1392, 0.2313, 0.703], ["O", "4c", 0.042, 0.04, 0.203], ["O", "4c", 0.0483, 0.4794, 0.1793], ["O", "4c", 0.0533, 0.7738, 0.6735], ["O", "4c", 0.0592, 0.2565, 0.671], ["O", "4c", 0.1601, 0.0028, 0.713], ["O", "4c", 0.166, 0.6908, 0.4678], ["O", "4c", 0.1658, 0.6924, 0.9667], ["O", "4c", 0.1731, 0.3122, 0.9665], ["O", "4c", 0.1752, 0.3126, 0.4718]], "relaxed_in": "r²SCAN+U (U = 1.7 eV on Mn and 2.5 eV on Fe)", "starting_structure": "a calculated one from the Alexandria database"}, "values": {"magnetic_order": "ferrimagnetic", "kind_of_order_is_decided_in_this_method": true, "net_moment_μB_per_formula_unit": 4.0, "magnetisation_T": 0.25, "site_moments_μB": {"Mn3": 3.39, "Mn4": 4.15, "Mn1": 3.51, "Mn2": 4.25, "Fe": -3.85, "O1": -0.05, "O2": -0.18, "O4": 0.07, "O3": 0.05, "O8": -0.08, "O7": -0.08, "O9": -0.08, "O6": -0.08}, "list_of_orders_from_another_structure_or_filling": [{"order": "the ground state's order (spins opposed in none of the Mn–Mn pairs at 3.16 Å, none at 3.26 Å, all of the Fe–Mn pairs at 3.43 Å and none of the Fe–Fe pairs at 6.21 Å)", "energy_meV_per_magnetic_atom": -39}, {"order": "spins opposed in none of the Mn–Mn pairs at 3.16 Å, none at 3.26 Å, all of the Fe–Mn pairs at 3.43 Å and all of the Fe–Fe pairs at 6.21 Å", "energy_meV_per_magnetic_atom": -39}, {"order": "spins opposed in none of the Mn–Mn pairs at 3.16 Å, all at 3.26 Å, all of the Fe–Mn pairs at 3.43 Å and none of the Fe–Fe pairs at 6.21 Å", "energy_meV_per_magnetic_atom": -21}, {"order": "spins opposed in all of the Mn–Mn pairs at 3.16 Å, none at 3.26 Å, all of the Fe–Mn pairs at 3.43 Å and all of the Fe–Fe pairs at 6.21 Å", "energy_meV_per_magnetic_atom": -14.8}, {"order": "parallel spins", "energy_meV_per_magnetic_atom": 0}]}, "ground_state": {"method": "r²SCAN+U", "program": "dft", "energy_above_hull_meV_per_atom": 12}, "notes_on_the_results": {"notes": ["By their coarse meshes of k-points, the list's energies can be several meV off.", "The runs in the list of orders had another structure, spin state or filling of the orbitals than the ground state, so their energies don't measure the coupling of its spins.", "The crystal's relaxation began in space group C2/m with 30 atoms in the primitive cell, and didn't keep that symmetry.", "Spins are parallel out to 3.33 Å, and opposed in all of the Fe–Mn4 pairs at 3.41 Å and in all of the Fe–Mn1 pairs at 3.41 Å.", "This is the lowest state found from 34 collinear starts. The list's distances and energies, per Mn or Fe atom, are from rougher runs with fewer k-points, on the structure to which parallel spins first relaxed. With the two compared states relaxed and with the full k-points, this state lies 39 meV per Mn or Fe atom below parallel spins. The list leaves out further states, from −21 up. In the list, the states at −14.8 and 0 are metals.", "Parallel spins gain 40 meV per Mn or Fe atom by a distortion that changes the crystal's symmetry, to which an opposed order led, and the comparison allows for that.", "The electrons with a U may settle in several states, and this is the lowest that a search found in this cell. The orbitals with a U have less symmetry than the starting structure, and the atoms were free to follow."]}}